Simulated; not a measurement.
{"formula": "Ba2CdCl6", "space_group": "P2_1/c", "property": "orbital make-up of the electronic states", "method": {"name": "r²SCAN+rVV10, with Löwdin's projections of the states", "program": "our DFT code", "known_error": "In our tests on 61 crystals, our DFT code and VASP agreed within 0.05 eV on a centre and 1 point on a share nine times in ten, but another choice of orbitals often changes a share by 10 to 60% of itself, and typically moves a centre by 0.1 eV, or by 0.3 for an early metal's d and 0.7 for a metal's p."}, "notes": ["Our DFT code projects the states on free atoms' orbitals, made orthogonal by Löwdin's method, and our own script averages over energy, so counts and shares are approximate.", "A shell's centre is the mean energy of the middle 80% of its filled states, over all its element's atoms, and its marks are the means around their 10% and 90% points. Its count includes its share of the bonds, so a formally empty shell has one too.", "In our tests against measurement (in arXiv:1505.05245 and arXiv:2007.11150), r²SCAN put the d states of Zn and Cd 1.6 to 3.2 eV too high.", "Energies are from the valence-band top, and states are counted down to −17 eV. A shell may have gaps between its marks, so its centre is a mean and needn't be a level. Weight in a distant band can pull a mark far out, and the centre too.", "The shares of the highest filled and the lowest empty state are means over any states that are degenerate with them. Those within 0.3 eV can differ, since a flatter band nearby can outweigh that state.", "The empty d shell of Ba is projected on for the shares, and not for the counts.", "The d shell of Ba is wide enough to take in part of the neighbours' states, so its weight in the filled states can be too high.", "These states are calculated without spin–orbit coupling, which would split Ba 5p.", "The remaining notes are on the crystal's structure and ground state.", "The gap of a halide in r²SCAN+rVV10 is typically 25 to 35% too narrow, by our tests."], "caution": "Some of these results are doubtful; see the notes after them.", "structure": {"cell": {"a": 6.513, "b": 8.124, "c": 11.405, "beta": 122.7}, "sites": [["Ba", "4e", 0.2893, 0.1084, 0.7399], ["Cd", "2a", 0, 0, 0], ["Cl", "4e", 0.1663, 0.0251, 0.2613], ["Cl", "4e", 0.2057, 0.7014, 0.0525], ["Cl", "4e", 0.3869, 0.1639, 0.0493]], "relaxed_in": "r²SCAN+rVV10", "starting_structure": "a calculated one from the Alexandria database"}, "values": {"filled_shells": {"Ba 5p": {"electrons_per_atom": 6.0, "centre_eV": -10.59, "lower_mark_eV": -10.9, "upper_mark_eV": -10.4}, "Cd 4d": {"electrons_per_atom": 10.0, "centre_eV": -6.43, "lower_mark_eV": -6.5, "upper_mark_eV": -6.0}, "Cl 3p": {"electrons_per_atom": 5.8, "centre_eV": -1.23, "lower_mark_eV": -2.5, "upper_mark_eV": -0.3}}, "shares_within_0.3_eV_of_the_valence_band_top_percent": {"Cl 3p": 94, "Cd 4d": 4, "Ba 5d": 1, "the rest": 1}, "shares_within_0.3_eV_of_the_conduction_band_bottom_percent": {"Cl 3p": 18, "Ba 5d": 4, "the rest": 78}, "shares_of_the_highest_filled_state_percent": {"Cl 3p": 93, "Cd 4d": 6, "Ba 5d": 1, "the rest": 1}, "shares_of_the_lowest_empty_state_percent": {"Cl 3p": 14, "Ba 5d": 2, "the rest": 84}}, "ground_state": {"method": "r²SCAN+rVV10", "program": "our DFT code", "energy_above_hull_meV_per_atom": 12, "magnetic_order": "none"}, "notes_on_the_results": {"notes": ["The highest energy at which Ba 5p holds most of the states is −10.28 eV, and the next band begins 3.70 eV above that.", "The rest of the states lies in shells that aren't named, such as most elements' outer s, or in no orbital, as between the atoms. At the conduction-band bottom it is so large that the named shells are a poor description. Most metals' empty p shells aren't projected on, so their neighbours' counts and shares take in part of that weight."]}, "run_times": {"this_property": ["Our DFT code, r²SCAN+rVV10 single point with density of states, 2 runs (18 atoms, 36 k-points, 378-point k-mesh for the density of states): 25 to 31 s each on 16 vCPUs (AMD EPYC).", "Of these, the runs added for the analysis of the shells (methods run: r²SCAN+rVV10) used 6.7 vCPU-minutes.", "Of these, the runs added for the analysis of the band edges (methods run: r²SCAN+rVV10) used 8.3 vCPU-minutes.", "A calculation may also rest on runs that weren't added for it."]}}